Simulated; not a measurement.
{"formula": "TlSe", "space_group": "I4/mcm", "property": "sound speeds, the Debye temperature, and rough estimates of the thermal conductivity", "method": {"name": "Christoffel's equation for sound, starting from the crystal as relaxed in LAK", "program": "VASP 6.6.1", "run_in": "LAK", "by_quantity": ["Debye temperature, longitudinal speed of sound, transverse speed of sound: LAK, from the elastic constants"], "in_general": "The elastic constants, from strained cells in the ground state's own method, give the speeds and the Debye temperature. Cahill's model gives the conductivity of a glass, and Slack's formula a rough one for the crystal, with no scattering calculated and the anharmonicity guessed from Poisson's ratio. In our test on 51 measured crystals, with r²SCAN's elastic constants, Slack's was typically off by a factor of 2.6, either way. The ground state's own program gives the stresses. Our own scripts fit the elastic constants to them, and apply the published formulas."}, "structure": {"cell": {"a": 8.402, "c": 7.261}, "sites": [["Tl", "4a", 0, 0, 0.25], ["Tl", "4b", 0, 0.5, 0.25], ["Se", "8h", 0.1726, 0.6726, 0]], "relaxed_in": "LAK", "starting_structure": "a measured one from the Crystallography Open Database"}, "values": {"longitudinal_sound_speed_of_a_polycrystal_in_km/s": 2.28, "shear_sound_speed_of_a_polycrystal_in_km/s": 1.19, "Debye_mean_of_the_sound_speeds_in_km/s": 1.3, "highest_sound_speed_in_any_direction_in_km/s": 2.96, "lowest_sound_speed_in_any_direction_in_km/s": 1.02, "acoustic_impedance_of_a_polycrystal_in_MRayl": 16.8, "Debye_temperature_from_the_elastic_constants_in_K": 122, "least_lattice_thermal_conductivity_at_300_K_by_Cahill's_model_in_W/(m_K)": 0.25, "lattice_thermal_conductivity_at_300_K_by_Slack's_formula_in_W/(m_K)": 0.6}, "notes_on_the_results": {"notes": ["Sound, from the elastic constants by VASP's LAK: in a polycrystal 2.28 km/s lengthwise and 1.19 in shear, from a bulk modulus of 24.5 GPa, a shear modulus of 10.3 GPa and a density of 7.34 g/cm³. Its acoustic impedance is 16.8 MRayl.", "The three waves' speeds in km/s are 2.23, 1.10 and 1.02 along a; 2.96, 1.02 and 1.02 along c. Over all directions they range from 1.02 to 2.96.", "Debye temperature: 122 K, from a mean speed of 1.30 km/s, which is over the single crystal's directions and weights the slowest waves most.", "Cahill's model gives 0.25 W/(m K) at 300 K for the conductivity that its lattice would have as a glass, which is roughly the least that it could have.", "Slack's formula gives 0.6 W/(m K) at 300 K, for 8 atoms in the primitive cell and a Grüneisen parameter of 1.87, which is only guessed from Poisson's ratio, 0.32. No scattering of phonons was calculated."]}, "run_times": {"this_calculation": ["The learned potential PET-OMat, finite-difference Hessian to precondition DFT's relaxation, 5 runs (8 atoms): 9 to 10 s each on 4 vCPUs (AMD EPYC), summing to 49 s.", "VASP, LAK relaxation in a fixed cell for the elastic constants, 5 runs (8 atoms, 192 k-points): from 1.9 min (2 steps) to 22 min (11 steps) on 16 vCPUs, summing to 46 min.", "VASP, LAK single point for the elastic constants (8 atoms, 192 k-points): 3.2 min on 4 vCPUs (AMD EPYC).", "Together these used 12 vCPU-hours."]}}